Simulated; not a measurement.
{"formula": "CaAg2O4", "space_group": "I4_1/a", "property": "point defect", "of": {"defect": "Ni on Ca's site"}, "method": {"name": "r²SCAN supercell at one k-point, searched from several starting structures in PBEsol, relaxed in VASP, given its energies by single points in our DFT code, corrected for its size, and set against HSE06's band edges", "program": "VASP 6.6.1 for the supercells' structures, with our DFT code for their energies, our DFT code for the band edges and the permittivity, and pydefect 0.10.1 for the correction", "known_error": "Twenty-nine levels of Ti to Cu, nearly all in tetrahedral semiconductors, were 0.2 eV from measured ones on average, but both in gaps of over 3.5 eV were 0.8 too high; formation energies were 0.5 eV off for Schottky and Frenkel pairs, nearly all in halides, and a like calculation of neutral oxygen vacancies was 0.8 eV off. All those tests but the oxygen vacancies' had VASP's energies for the supercells, and not our DFT code's. The cells weren't relaxed again in our DFT code, which would usually change the energies only slightly. A capture's relaxation and emission peak are more sensitive to that."}, "notes": ["Charges from +4 to −2 were calculated, in a supercell of 70 atoms whose images lie 10.1 Å apart. There, at one mean-value k-point, away from Γ, VASP relaxed 39 defect structures with PBEsol, and then, with r²SCAN, the best at each charge that the defect held. A relaxation stops, often at its first step in the second functional, once it is predicted to gain under 4 meV more in the first or 8 meV in the second, and that gain is counted. One that runs out of steps may have up to 50 meV left. The size correction (after Kumagai and Oba) uses a static permittivity of 10.5 to 13.5 by axis.", "Where Ni has a partly filled d or f shell, its levels are less sure, since r²SCAN misplaces such a shell.", "The remaining notes are on the crystal's structure and ground state.", "In our tests on oxides and fluorides of Cu or Ag that is beyond divalent, the gap in r²SCAN was typically 45 to 65% narrower than HSE06's, which may itself be too wide."], "caution": "Some of these results are doubtful; see the notes after them.", "structure": {"origin_choice": 2, "cell": {"a": 5.939, "c": 10.056}, "sites": [["Ag", "8c", 0, 0, 0], ["Ca", "4b", 0, 0.25, 0.625], ["O", "16f", 0.1488, 0.0456, 0.8233]], "relaxed_in": "r²SCAN", "starting_structure": "a calculated one from the Materials Project"}, "values": {"host_band_gap_eV": 2.48, "stable_charges": [2, 1, 0], "transition_levels": [{"charges": "+2/+1", "above_valence_band_eV": 0.62, "below_conduction_band_eV": 1.86}, {"charges": "+1/0", "above_valence_band_eV": 1.15, "below_conduction_band_eV": 1.34}], "formation_energy_with_fermi_level_at_valence_band_top_eV": {"+2": 0.61, "+1": 1.24, "0": 2.38}, "formation_energy_with_fermi_level_in_mid_gap_eV": 2.38, "growth_for_these_energies": {"chemical_potentials_from_elements_at_0_K_eV": {"Ni": -2.37, "Ca": -6.1}, "in_equilibrium_with": ["solid CaAgO₂ (structure by analogy)", "solid Ag₃O from the Materials Project", "solid AgNiO₂ from the Materials Project"]}, "unpaired_electrons": {"+2": 0, "+1": 1, "0": 2}, "capture_of_a_carrier": {"charge_before": 1, "captures": "electron", "zero_phonon_line_eV": 1.34, "relaxation_energy_eV": 0.38, "mean_phonon_energy_meV": 42, "huang_rhys_factor": null, "classical_barrier_to_nonradiative_capture_eV": null, "emission_peak_if_radiative_eV": 0.96, "emission_width_at_300_K_eV": 0.36}}, "ground_state": {"method": "r²SCAN", "program": "our DFT code", "energy_above_hull_meV_per_atom": 0, "magnetic_order": "none"}, "notes_on_the_results": {"notes": ["Aligned by the mean electrostatic potential, HSE06's valence-band top lies 0.92 eV below r²SCAN's, and its conduction-band bottom 0.26 eV above r²SCAN's, whose gap is 1.30 eV with the supercell's settings. Unless it is said below, a deep level stays put while those edges move, so its depth changes by that edge's shift.", "The formation energies and levels are from single points in our DFT code with r²SCAN, at the same k-point, on the structures that VASP relaxed: the perfect cell's and the defect's at charges of +4, +3, +2, +1, 0 and −2. The elements' energies are our DFT code's too, as the chemical potentials are. The structures, the spins, the orbitals that decide which states count and the relaxation that follows a capture are VASP's. So are r²SCAN's own gap and band edges above.", "At a charge of 0, with two unpaired electrons and 83% of the atoms' spin on one Ni, it has 5 O at 1.97 to 2.21 Å, where Ca had 8 O at 2.47 to 2.50 Å (of which 3 O are now 2.71 to 2.99 Å away), and lies 0.5 Å off the site. At a charge of +1, with one unpaired electron and 75% of the atoms' spin on one Ni, it has 5 O at 1.96 to 2.05 Å, where Ca had 8 O at 2.47 to 2.50 Å (of which 3 O are now 2.71 to 3.03 Å away), and lies 0.6 Å off the site. At a charge of +2, it has 6 O at 1.90 to 2.36 Å, where Ca had 8 O at 2.47 to 2.50 Å (of which 2 O are now 3.04 to 3.07 Å away), and lies 0.6 Å off the site.", "By these energies the crystal can't form from O₂ at 1000 K and 1 bar (−1.10 eV for O), so the growth that needs the least of that gas is taken, whether or not it is the best.", "At a charge of +1 the defect can capture an electron from the conduction-band bottom, which frees 1.34 eV. The atoms then move, by 2.1 amu^½ Å in mass-weighted distance, and give 0.38 eV to phonons, so the emission peaks at 0.96 eV. Of that relaxation, 0.07 eV is the correction for the cell's size, mostly for the ions' polarisation beyond it. The motion and its forces are only those within the cell. By the forces that set off that motion, the phonons' mean energy is 42 meV. That makes the band 0.30 eV wide at half its height in the cold, and 0.36 eV at 300 K. The classical barrier to capture and the Huang–Rhys factor are too sensitive to the small forces that were left on the initial structure to be given. Any error in HSE06's gap passes into these energies. Stiff modes rule the phonons' mean energy, so a Huang–Rhys factor made from it would be a lower bound. This isn't the light of a transition within Ni's own d or f shells, which wasn't calculated. In our tests in GaN, this method's emission peaks were 0.15 to 0.9 eV too low.", "These numbers aren't settled, and are only for information. With the Fermi level at the valence-band top, the formation energy came out at 2.50 eV at a charge of +4, 1.63 eV at +3 and 8.67 eV at −2.", "The level (+2/+1) lies inside r²SCAN's own valence band, and would leave the gap if it moved with that edge to HSE06's. An electron that might trap itself beside it wasn't sought. Only the nearest neighbours are listed, so longer bonds may be left out. HSE06 often makes so wide a gap too narrow, by a few tenths of an eV or, in the widest, by over 2 eV, so levels may lie further from one edge or both than is given, and one just inside the true gap may be missed. The edges' error also passes into the formation energies of charged states, and of those with a shallow or localised carrier.", "The remaining notes are on the crystal's structure and ground state.", "Learned potentials relaxed some other structures of this formula and put them higher, and DFT didn't calculate them, so one may still be lower."]}, "run_times": {"this_property": ["Our DFT code, r²SCAN single point (14 atoms, 4×4×4 k-mesh): 6 s on 4 vCPUs (Intel Xeon Platinum 8488C).", "Our DFT code, HSE06 single point with band energies (14 atoms, 5×5×5 k-mesh, bands at 2 k-points): 89 s on 16 vCPUs (Intel Xeon).", "Our DFT code, r²SCAN single point with band energies (14 atoms, 5×5×5 k-mesh, bands at 4 k-points): 15 s on 4 vCPUs (Intel Xeon).", "Our DFT code, r²SCAN DFPT Γ-point phonons, permittivity and Born charges with their ground state (14 atoms, 128 k-points, further k-points of its own for the field's response): 41 s on 16 vCPUs (AMD EPYC).", "pydefect, finite-size charge corrections, 40 runs: 2 to 3 s each on 4 vCPUs (AMD EPYC), summing to 1.7 min.", "Our DFT code, r²SCAN single point, 7 runs (70 atoms, 1 k-point): from 36 s (charged cell) to 95 s (spin-polarised) on 4 vCPUs (Intel Xeon), summing to 6.9 min.", "Its runs, timed or not, include those on the perfect crystal, and any on an element, but not those behind its hull of competing phases."]}}